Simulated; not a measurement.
{"formula": "CoPd", "space_group": "R-3m", "property": "electric field gradients and quadrupole couplings", "method": {"name": "r²SCAN", "program": "our DFT code", "known_error": "In our tests on 74 crystals, none a known magnet or with a U, 83 quadrupole couplings lay typically 10% from the measured ones, but small ones can be far off, and in four salts with nearly degenerate d orbitals Fe's Mössbauer splittings were mostly 1.6 to 3 times too large."}, "notes": ["The gradients are for atoms at rest. Vzz is the tensor's principal value of largest size. A coupling is the size of eQVzz/h, for the isotope's tabulated quadrupole moment Q (Stone, IAEA, INDC(NDS)-0833, 2021).", "The gradient at Pd is what is left of large parts that cancel. In our repeats of gradients over 0.3 × 10²¹ V/m² that passed our other checks, our DFT code's and VASP's sizes differed by over a quarter at 3 of 36 sites of Pd and 12 of 55 of Pt.", "The gradients are those of the magnetic state, whose order, uneven filling of the orbitals or slight distortion can give a site a gradient or an asymmetry that the structure's symmetry forbids. Where it makes a site's atoms differ, the largest is given. An NQR line leaves out the hyperfine field of that order, which would split it.", "The remaining notes are on the crystal's structure and ground state.", "r²SCAN puts the magnetic metals Cr, Fe and Co too low in energy beside many of their compounds, so one that has been made can seem unstable, most of all where that element is among its competing phases.", "r²SCAN can give a metal moments that are too large, or that the real one lacks, and can choose the wrong order."], "caution": "Some of these results are doubtful; see the notes after them.", "values": {"sites": {"Co": {"Vzz_1e21_V_per_m2": 1.01, "asymmetry": 0.0, "Vzz_axis": "along c", "isotope": "59Co", "quadrupole_coupling_size_MHz": 10.3, "highest_NQR_line_MHz": 2.21}, "Pd": {"Vzz_1e21_V_per_m2": 4.31, "asymmetry": 0.0, "isotope": "105Pd", "quadrupole_coupling_size_MHz": 68.7, "highest_NQR_line_MHz": 20.6}}}, "structure": {"cell": {"a": 2.658, "c": 12.847}, "sites": [["Co", "3a", 0, 0, 0], ["Pd", "3b", 0, 0, 0.5]], "relaxed_in": "r²SCAN", "starting_structure": "a calculated one from the Materials Project"}, "ground_state": {"method": "r²SCAN", "program": "our DFT code", "energy_above_hull_meV_per_atom": 128, "magnetic_order": "ferromagnetic"}, "notes_on_the_results": {"notes": ["By Löwdin's projections, Co's d orbitals hold 7.66 electrons, and dxy + dx²−y² − (dxz + dyz)/2 − dz² is +0.09, with z along the axis of Vzz. These counts move charge from anions to cations, so they compare only between sites with like neighbours, and to about 0.03 electron. A positive imbalance makes Vzz more positive, but uneven p orbitals, which aren't counted, often outweigh it.", "At Pd, a coarser mesh of k-points may change the gradient by up to a quarter, or by 0.04 × 10²¹ V/m² where it is small.", "The remaining notes are on the crystal's structure and ground state.", "Another structure of this formula, one built by analogy with a form of CoPt, in space group P4/mmm, lies 50 meV per atom below the crystal."]}, "run_times": {"this_property": ["Our DFT code, r²SCAN single point with electric field gradients (2 atoms, 37,044 k-points, spin-polarised): 44 s on 16 vCPUs (AMD EPYC).", "Our DFT code, r²SCAN single point with electric field gradients (2 atoms, 16,384 k-points, spin-polarised): 63 s on 4 vCPUs (AMD EPYC).", "Our DFT code, r²SCAN single point (2 atoms, 8,788 k-points, spin-polarised): 54 s on 4 vCPUs (AMD EPYC).", "Together these used 20 vCPU-minutes."]}}